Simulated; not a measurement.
{"formula": "KBa2PuO6", "space_group": "P2_1/c", "property": "magnetic ordering temperature, exchange couplings and magnons", "method": {"name": "r²SCAN+U (U = 1 eV on Pu) fit to collinear orders' energies, with a classical Monte Carlo", "program": "The DFT code and UppASD 6.0.2", "known_error": "Our tests had too few crystals with such spins to give its error."}, "notes": ["These values belong to the calculated collinear order, which may well not be the real one, and another order would have others.", "The couplings are from the energies of collinear orders, with the relaxed crystal held. 17 runs were made, in cells of up to 40 atoms. The k-meshes have 16 to 36 points.", "The Curie–Weiss temperature is much rougher than an ordering temperature, and can have the wrong sign where couplings compete.", "With the same couplings, quantum spins S would have mean-field and Curie–Weiss temperatures (S + 1)/S times as large as these classical ones.", "With a U the couplings and magnons may still be too strong. Classical spins order too low, which can hide that in the temperature.", "The remaining notes are on the crystal's structure and ground state.", "With spin–orbit coupling a gap in r²SCAN+U is usually too narrow, so it needn't be nearer the real one than the gap without.", "r²SCAN+U can choose the wrong magnetic order, or give one to a crystal that really has none."], "caution": "Some of these results are doubtful; see the notes after them.", "values": {"curie_temperature_K": null}, "structure": {"cell": {"a": 6.221, "b": 6.434, "c": 10.778, "beta": 125}, "sites": [["K", "2a", 0, 0, 0], ["Ba", "4e", 0.2336, 0.046, 0.7458], ["Pu", "2d", 0.5, 0, 0.5], ["O", "4e", 0.1996, 0.1719, 0.4598], ["O", "4e", 0.2656, 0.7476, 0.4318], ["O", "4e", 0.3888, 0.0514, 0.2876]], "relaxed_in": "r²SCAN+U (U = 1 eV on Pu)", "starting_structure": "a calculated one from the Alexandria database"}, "ground_state": {"method": "r²SCAN+U", "program": "dft", "energy_above_hull_meV_per_atom": 0, "magnetic_order": "ferromagnetic", "kind_of_order_is_decided_in_this_method": false}, "notes_on_the_results": {"notes": ["Because of the f moments of Pu, none of the figures below is given as a value.", "They are fitted to E = −Σ J e·e over pairs of unit vectors, so a positive J favours parallel spins. There are 6 couplings, out to 8.9 Å, which take in those of longer bonds. Of the couplings, 1 is too small to tell from none, and taken as none. The fit has no separate term for one bond within that reach, at 8.95 Å, so its coupling is either missing or taken in by others. The fit misses the energies by 0.00 meV per spin, where those energies span 0.26 meV per spin. The spins are Pu 1.0 μB, by the orders' net moments. Spin–orbit coupling is left out, and the functional describes the f moments of Pu badly, so what follows may be far from the truth.", "The chief couplings in meV, each with the first atom's number of such neighbours: Pu–Pu +0.02 (2 at 6.22 Å), +0.03 (4 at 6.28 Å), +0.02 (4 at 6.30 Å), −0.02 (2 at 8.83 Å), −0.06 (2 at 8.95 Å).", "All of one atom's couplings add up to: Pu +0.10 meV.", "Cooled in UppASD, the model ends in a spiral or canted state, 0.05 meV per spin below this order. That gain is 47.9% of the cooled state's energy. In that state the Pu–Pu pairs at 6.28 Å that are parallel in this order have a mean cosine of 0.00, and the Pu–Pu pairs at 8.95 Å that are parallel in this order have a mean cosine of −1.00.", "In a classical Monte Carlo (UppASD) the cooled state orders at 0.44 K, against 0.78 K in mean field. That state isn't the collinear order that was calculated. The order's stiffness depends on distant couplings, which stand in for all longer ones, so the Monte Carlo's figure is rough. The Curie–Weiss temperature is +0.41 K for these classical spins.", "The remaining notes are on the crystal's structure and ground state.", "The ground state's moments on plutonium are the spins alone, without the orbital moments that spin–orbit coupling brings. The real moments on plutonium, and their order, may be quite different, or they may vanish.", "The magnetic order is undecided, since the lowest states are too close to rank with confidence.", "The gap depends on the order: in r²SCAN+U and on the same k-points, another state, with opposed spins and no net moment, has a gap that is 0.06 eV wider."]}, "run_times": {"this_property": ["r²SCAN+U single point, 16 runs (spin-polarised): from 41 s to 2.0 min (both of those: 40 atoms, 18 k-points) on 16 vCPUs (Intel Xeon), summing to 18 min.", "r²SCAN+U single point (20 atoms, 36 k-points, spin-polarised): 73 s on 4 vCPUs (Intel Xeon).", "UppASD, classical Heisenberg Monte Carlo temperature scan with the model's ground state (2 spins and 14 couplings per cell, supercells of some thousands of spins): 28 s on 16 vCPUs (AMD EPYC).", "Together these used 5.0 vCPU-hours."]}}